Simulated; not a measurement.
{"formula": "Sr3MgZn", "space_group": "Cmcm", "property": "optical response and colour of a metal", "method": {"name": "r²SCAN", "program": "dft", "known_error": "In our tests on 21 metals, its reflectance near 633 nm missed the measured one by 4 percentage points in the median, but by 19 to 28 in copper, TiN and AuAl₂, and in an earlier test by 38 in VN."}, "notes": ["The spectrum is that of independent particles, without local fields or spin–orbit coupling. The free electrons' damping isn't calculated, but taken as 0.1 eV. The transitions between bands are smeared by 0.1 eV, and their lifetimes, which would smooth peaks and dips, are left out.", "A reflectance is a flat surface's at normal incidence, and the colour is that of its mirror reflection in daylight. They and ε are means over polarisations. The film is free-standing and has that mean ε, and the sunlight is AM1.5G. The sphere is far smaller than the wavelength, and a value for a range is a mean over photon energy. The dip is the lowest clear local minimum from 390 to 750 nm, and its place is only rough.", "The lowest plasmon is taken as the first energy at which ε₁ rises through zero with an ε₂ under 2, or under 5 if that zero is sharp. The strongest peak of energy loss can lie far higher. Over 8 eV ε₁ often grazes zero, so the plasmon can be many eV wide, and another zero could have counted. Its energy hasn't been tested against measurement."], "structure": {"cell": {"a": 5.765, "b": 22.575, "c": 5.765}, "sites": [["Sr", "4c", 0, 0.0728, 0.25], ["Sr", "4c", 0, 0.2497, 0.25], ["Sr", "4c", 0, 0.4261, 0.25], ["Mg", "4c", 0, 0.8397, 0.25], ["Zn", "4c", 0, 0.6602, 0.25]], "relaxed_in": "r²SCAN", "starting_structure": "a calculated one from the Alexandria database"}, "values": {"unscreened_plasma_energy_of_free_electrons_eV": 3.38, "least_unscreened_plasma_energy_over_polarisations_eV": 2.87, "polarisation_of_plasmon_and_onset": "along c", "lowest_plasmon_eV": 8.65, "interband_onset_eV": null, "reflectance_percent": {"450 nm": 52, "550 nm": 53, "633 nm": 66, "650 nm": 69}, "permittivity_at_633_nm": {"ε1": -7.0, "ε2": 5.9}, "dip_in_reflectance": {"wavelength_nm": 520, "reflectance_percent": 48}, "interband_ε2": {"0.5 eV": 69, "0.75 eV": 29, "1 eV": 18, "1.25 eV": 16, "1.5 eV": 13, "2 eV": 5.7, "3 eV": 4.9, "5 eV": 1.4}, "plasmonic_quality_−ε1/ε2_at_633_nm": 1.2, "colour_CIELAB": {"L*": 79, "a*": 8, "b*": 3, "C*": 9}, "sunlight_absorbed_by_an_opaque_piece_percent": 34, "daylight_through_a_10_nm_film_percent": 53, "width_of_hyperbolic_range_eV": 0.0, "absorption_of_a_small_sphere_in_water_um2_per_um3": {"400 to 700 nm": 44, "700 to 1350 nm": 6.7}, "mean_interband_ε2_from_800_to_2500_nm": 25}, "ground_state": {"method": "r²SCAN", "program": "dft", "energy_above_hull_meV_per_atom": 59, "magnetic_order": "none"}, "notes_on_the_results": {"notes": ["The free electrons' plasma energy is 3.38 eV (3.6 along a, 2.9 along b and 3.6 along c). The plasmon is given for light polarised along c, where the crystal conducts best. With the transitions between bands, the lowest plasmon lies at 8.65 eV, where that polarisation's ε₁ rises through zero and ε₂, with the free electrons' part, is 0.40.", "Up to 8 eV, the mean ε₂ of the transitions between bands has a local peak of 4.0 at 4.1 eV. For light polarised along c, the ε₂ of the transitions between bands is already over 1 at 0.3 eV, the lowest energy that is looked at, so no onset is given. A clear window, in which it stays under 1 just above the plasmon, is looked for only where the plasmon lies under 5 eV.", "At 633 nm, depending on the polarisation, it reflects 67% along a, 62% along b and 68% along c, a contrast of 5 points by the unrounded values.", "Between 0.5 and 5 eV, a small sphere of it in water absorbs with its most prominent peak at 4.68 eV, where its cross-section for each volume is 198 μm² per μm³ and ε is −2.7 + 1.9i for the polarisation that absorbs most. The sphere's plasmon needs ε₁ near −3.5 and a small ε₂."]}, "run_times": {"this_property": ["r²SCAN single point with independent-particle optics (10 atoms, 160 k-points, 80-point k-mesh for the optics, 183 bands, k·p interpolation between the k-points): 2.4 min on 4 vCPUs (AMD EPYC)."]}}